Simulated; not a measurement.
{"formula": "HgF", "space_group": "I4/mmm", "property": "relaxed structure and ground state", "method": {"name": "PBE", "program": "dft", "in_general": "The crystal is relaxed with density functional theory in a plane-wave PAW code, using PBE, a GGA functional, with spin. DFT starts from a learned potential's guess (PET-MAD or PET-OMat) where that lies near the starting structure, and from the starting structure too where the guess goes far. A few collinear magnetic orders are tried wherever a moment survives, and the relaxation keeps the starting symmetry unless such an order lowers it. All this is at 0 K, for perfectly ordered crystals, without zero-point energy, spin–orbit coupling, a Hubbard U or long-range dispersion forces."}, "structure": {"cell": {"a": 3.895, "c": 10.894}, "sites": [["Hg", "4e", 0, 0, 0.1174], ["F", "4e", 0, 0, 0.3133]], "relaxed_in": "PBE", "starting_structure": "a measured one from the Crystallography Open Database", "before_relaxation": {"space_group": "I4/mmm", "cell": {"a": 3.66, "c": 10.9}, "sites": [["Hg", "4e", 0, 0, 0.111], ["F", "4e", 0, 0, 0.323]]}}, "values": {"volume_Å3_per_atom": 20.66, "density_g_per_cm3": 8.83, "formation_energy_eV_per_atom": -1.198, "band_gap_eV": 2.1, "least_direct_gap_eV": 2.67, "magnetic_order": "none"}, "measured": ["Measured at an unlisted temperature: a = 3.660 Å and c = 10.900 Å (Wyckoff, Crystal Structures, volume 1, 1963; COD 9008977). The relaxed volume is 13.2% larger. In the measured cell, the relaxed fractional coordinates put every atom within 0.11 Å of its measured place."], "notes_on_the_results": {"notes": ["Relaxed HgF: space group I4/mmm, 4 atoms in the primitive cell, 20.66 Å³ per atom, 8.83 g/cm³", "Neighbours: Hg has 1 F at 2.13 Å and 1 Hg at 2.56 Å (F–Hg–Hg 180°) [4 more F at 2.86 Å]. F has 1 Hg at 2.13 Å.", "The strongest bonds, judged by their lengths, form separate Hg₂F₂ groups, and the shortest contact between those is Hg–F at 2.86 Å.", "Formation energy: −1.198 eV per atom, from bcc Hg (space group Im-3m; PBE puts this form 12 meV per atom lower than α-Hg) and F₂ molecules.", "Magnetism: no moments survive from a start with parallel spins.", "Band gap (PBE): 2.10 eV, indirect, from a point near k = (0.38, 0.37, 1) to the zone-boundary point k = (0, 0, 1). The least direct gap is 2.67 eV, at the zone-boundary point k = (0, 0, 1). Here k is in the reciprocal axes of the conventional cell."]}, "run_times": {"this_calculation": ["PBE single point (4 atoms, 147 k-points, spin-polarised): 2 s on 4 vCPUs (AMD EPYC).", "PBE relaxation, 2 runs (4 atoms): 3 s (512 k-points, 2 steps) and 4 s (147 k-points, 8 steps) on 4 vCPUs (AMD EPYC).", "PBE single point with band energies, 2 runs (4 atoms, 128 k-points): 3 s (bands at 88 k-points) and 3 s (bands at 30 k-points) on 4 vCPUs (AMD EPYC).", "Together these used 60 vCPU-seconds."]}}